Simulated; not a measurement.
{"formula": "PrTbYb2S6", "space_group": "P2_1/m", "property": "lattice thermal conductivity", "of": {"temperature_K": 300}, "method": {"name": "the phonons' Boltzmann equation with three-phonon, four-phonon and isotope scattering but none by electrons or spins, and wave-like tunnelling between branches, on forces from r²SCAN+rVV10", "program": "Our DFT code, phono3py 4.13 and FourPhonon 1.3, with our own scripts for the force constants", "known_error": "In our test on six metals, against the lattice's part in published calculations that have the electrons' scattering, three came within 15% and three were about 2 to 4 times too high, and four carbides and nitrides that we checked for their high values were 4 to 9 times too high."}, "notes": ["The crystal is taken as perfectly ordered, and any mixing of its elements on one kind of site, as in a solid solution, would usually lower the conductivity, and greatly if their masses differ widely.", "The conductivity is a mean over directions, for the perfect lattice as it is at 0 K, whether or not that survives to this temperature.", "The force constants were fitted to the forces in 36 randomly displaced supercells, without the long-range forces of Born charges, which need a gap.", "The strongest bonds set the cubic forces' share, which says little of a loosely held atom.", "The carriers' medians are weighted by the heat that each mode carries, and that of the free path needn't be the product of the other two. These medians follow whichever modes still carry the heat, so more scattering can raise them.", "Branches are counted from the lowest at each wavevector.", "The phonons' mesh has 325 wavevectors, and a listed mode's share of the heat is that of all its equivalent wavevectors together. The modes nearest Γ also stand for the longer waves that the mesh misses, so their shares, and those of the lowest frequencies, depend on the mesh.", "Tunnelling between branches is in the conductivity, and is left out of the shares of the heat and of the medians.", "An element's sites are numbered in the order in which the structure lists them.", "The heat capacity and the diffusivity too are the vibrations' alone.", "The supercells' electrons are smeared by 0.2 eV, which weakens any anomaly that comes from the Fermi surface.", "Wavevectors q are in the reciprocal axes of the conventional cell.", "Our tests of these vibrations against measurement had no crystal with a partly filled 4f shell in the core.", "The values leave out spin–orbit coupling.", "The remaining notes are on the crystal's structure and ground state.", "Pr and Tb are calculated as trivalent, with their 4f electrons held in the core, so those moments and levels are left out. Their PAW files are pslibrary's, regenerated with an added f projector that was set by agreement with VASP.", "r²SCAN binds trivalent Yb too weakly, by about 0.6 eV for each Yb atom beyond its usual error, and divalent YbCl₂ by 0.4, in our tests against measurement. It also puts Yb's filled 4f levels too high, which narrows the gap of a compound of divalent Yb or closes it.", "r²SCAN+rVV10 can give a metal moments that are too large, or that the real one lacks, and can choose the wrong order."], "caution": "Some of these results are doubtful; see the notes after them.", "values": {"conductivity_W_per_m_K": 4.4, "conductivity_by_axis_W_per_m_K": {"a": 3.4, "b": 5.7, "c": 4.1}, "isotopically_pure_conductivity_W_per_m_K": 4.4, "conductivity_in_100_nm_grains_W_per_m_K": 2.7, "conductivity_by_axis_within_one_100_nm_grain_W_per_m_K": {"a": 1.9, "b": 4.0, "c": 2.3}, "frequency_below_which_heat_is_carried_in_100_nm_grains_cm-1": {"50%": 60, "90%": 108}, "percent_of_heat_by_the_lowest_three_branches_in_100_nm_grains": 43, "lattice_thermal_diffusivity_mm2_per_s": 2.6, "isochoric_heat_capacity_MJ_per_m3_K": 1.67, "heat_carriers": {"median_free_path_nm": 51, "median_speed_km_per_s": 2.1, "median_lifetime_ps": 20, "percent_of_heat_capacity_that_carries_half_the_heat": 0.95}, "frequency_below_which_heat_is_carried_cm-1": {"50%": 44, "90%": 98}, "percent_of_heat_by_frequency_cm-1": {"0 to 20": 9, "20 to 40": 34, "40 to 60": 22, "60 to 80": 16, "80 to 100": 10, "100 to 120": 5, "over 120": 4}, "percent_of_heat_by_branch": {"1": 17, "2": 19, "3": 23, "4": 3, "5": 3, "6": 5, "7 to 60": 29}, "modes_that_carry_the_most_heat": [{"branch": 3, "at": "q = (0, 0, 1/5)", "equivalent_wavevectors": 2, "frequency_cm-1": 30, "speed_km_per_s": 4.7, "lifetime_ps": 74, "percent_of_heat": 3.7}, {"branch": 3, "at": "q = (1/5, 0, 0)", "equivalent_wavevectors": 2, "frequency_cm-1": 29, "speed_km_per_s": 4.4, "lifetime_ps": 71, "percent_of_heat": 3.2}, {"branch": 3, "at": "q = (0, 1/13, 0)", "equivalent_wavevectors": 2, "frequency_cm-1": 30, "speed_km_per_s": 4.5, "lifetime_ps": 65, "percent_of_heat": 3.2}, {"branch": 3, "at": "q = (0, 1/13, 1/5)", "equivalent_wavevectors": 4, "frequency_cm-1": 40, "speed_km_per_s": 4.2, "lifetime_ps": 32, "percent_of_heat": 2.3}, {"branch": 3, "at": "q = (1/5, 1/13, −1/5)", "equivalent_wavevectors": 4, "frequency_cm-1": 43, "speed_km_per_s": 4.0, "lifetime_ps": 32, "percent_of_heat": 2.1}, {"branch": 1, "at": "q = (0, 0, 1/5)", "equivalent_wavevectors": 2, "frequency_cm-1": 14, "speed_km_per_s": 2.3, "lifetime_ps": 170, "percent_of_heat": 2.1}, {"branch": 3, "at": "q = (1/5, 0, −1/5)", "equivalent_wavevectors": 2, "frequency_cm-1": 34, "speed_km_per_s": 4.4, "lifetime_ps": 43, "percent_of_heat": 2.0}, {"branch": 3, "at": "q = (1/5, 1/13, 0)", "equivalent_wavevectors": 4, "frequency_cm-1": 38, "speed_km_per_s": 3.9, "lifetime_ps": 30, "percent_of_heat": 1.8}], "heat_capacity_weighted_anharmonic_linewidth_percent_of_frequency": 1.2, "cubic_forces_at_classical_thermal_displacements_percent_of_harmonic": 19, "four_phonon_percent_of_heat_carrying_phonons_scattering": 5, "tunnelling_percent_of_conductivity": 3}, "structure": {"cell": {"a": 10.901, "b": 3.971, "c": 11.274, "beta": 108.56}, "sites": [["Pr", "2e", 0.0537, 0.25, 0.1983], ["Tb", "2e", 0.681, 0.25, 0.0042], ["Yb", "2e", 0.161, 0.25, 0.584], ["Yb", "2e", 0.4451, 0.25, 0.3358], ["S", "2e", 0.1175, 0.25, 0.9613], ["S", "2e", 0.393, 0.25, 0.555], ["S", "2e", 0.4792, 0.25, 0.114], ["S", "2e", 0.7312, 0.25, 0.77], ["S", "2e", 0.8056, 0.25, 0.256], ["S", "2e", 0.9179, 0.25, 0.5941]], "relaxed_in": "r²SCAN+rVV10", "starting_structure": "a calculated one from the Materials Project"}, "ground_state": {"method": "r²SCAN+rVV10", "program": "our DFT code", "energy_above_hull_meV_per_atom": 27, "magnetic_order_without_the_4f_moments_of_Pr_and_Tb": "antiferromagnetic"}, "notes_on_the_results": {"notes": ["The forces are those of the antiferromagnetic state that was calculated, at 0 K. Its spins then have less symmetry than the crystal, so the fit averages the force constants over their domains, and misses the harmonic forces by 1.5%. Heat that the spins carry is left out, and so is their scattering of phonons. That scattering would lower the lattice's part, above all where the spins are disordered.", "In r²SCAN+rVV10 the crystal has no gap, or one of under 0.1 eV. Heat that electrons carry, which is most of a good metal's, is left out, and so is their scattering of phonons. In our test, InAs, InSb and black phosphorus, whose calculated gaps are under 0.1 eV, came within 13% of their measured conductivities. Cu, TiC and θ-TaN came within 15% of the lattice's part in published calculations that have that scattering, but W was 4 times as high. Al was about 2 to 3.5 times as high as published even without it. TiN, HfN, TaC and NbC, which were checked for their high values, were 4 to 9 times as high as published lattice parts.", "The conductivity would be 5% higher without four-phonon scattering, and 2% lower in the relaxation-time approximation.", "Our own correction for the longest sound waves, which phono3py's mesh samples poorly, gives 14% of the conductivity.", "The grains' walls are taken to scatter every phonon. The conductivity in grains includes 0.15 W/(m K) of tunnelling, which was calculated again with the walls' scattering added to the modes' widths. The values by axis within one grain include tunnelling.", "Tunnelling isn't calculated again for the mean values without four-phonon scattering and with one isotope of each element, but is held at 0.15 W/(m K).", "By the fitted force constants, the lowest optical mode at Γ is 44 cm⁻¹, moving the atoms mostly along b, with 62% of its kinetic energy on Yb (47% on Yb1 and 15% on Yb2), 19% on S and 18% on Tb; and the lowest mode of the waves that double the cell, at q = (1/2, 0, 0), is 27 cm⁻¹, moving the atoms mostly along b, with 51% of its kinetic energy on Yb (50% on Yb1), 22% on S and 20% on Pr. Under 40 cm⁻¹ the fit can be off by tens of cm⁻¹, and can hide a weak instability. A mode can be low because its atoms are heavy, so these shares needn't show which atom is held most loosely.", "The 4f levels of Pr and Tb, which scatter phonons and hold heat in a real crystal, are left out.", "The fitted force constants give no imaginary phonon.", "Its stability wasn't tested further by a spectrum from frozen waves.", "The remaining notes are on the crystal's structure and ground state.", "The crystal's relaxation moved far from the starting structure.", "With an open 4f shell on Yb, the crystal may really have a gap: in our tests r²SCAN left none in NaYbS₂, to which HSE06 gave 2.2 eV."]}, "run_times": {"this_property": ["Drawing of randomly displaced supercells: 3 s on 4 vCPUs (AMD EPYC).", "Our DFT code, r²SCAN+rVV10 single point, 16 runs (spin-polarised): from 8.2 min (160 atoms, 2×2×2 k-mesh) to 92 min (200 atoms, 18 k-points) on 32 vCPUs (Intel Xeon), summing to 6.1 h.", "Our DFT code, r²SCAN+rVV10 single point, 24 runs (spin-polarised): from 3.8 min (160 atoms, 4 k-points) to 40 min (200 atoms, 2×2×2 k-mesh) on 16 vCPUs, summing to 5.6 h.", "phono3py and FourPhonon, phonon Boltzmann transport with three-phonon scattering and randomly sampled four-phonon processes, after a fit of force constants to given forces (20 atoms, 325 three-phonon q-points): 8.2 min on 16 vCPUs (AMD EPYC).", "Together these used 286 vCPU-hours."]}}